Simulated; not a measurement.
{"formula": "LiCdWF8", "space_group": "I-4", "property": "orbital make-up of the electronic states", "method": {"name": "r²SCAN+U (U = 3 eV on W), with Löwdin's projections of the states", "program": "our DFT code", "known_error": "In our tests on eleven compounds of Cr to Ni, VASP's U, which acts on other orbitals than our DFT code's, gave the d states 1 to 9 points more of the valence edge, in one made the lowest empty state another band's, and moved the d states' centre up by up to 0.4 eV and the anion's p down by up to 0.6 in the five where those were compared, while another choice of orbitals often changes a share by 10 to 60% of itself."}, "notes": ["Our DFT code projects the states on free atoms' orbitals, made orthogonal by Löwdin's method, and our own script averages over energy, so counts and shares are approximate.", "A shell's centre is the mean energy of the middle 80% of its filled states, over all its element's atoms, and its marks are the means around their 10% and 90% points. Its count includes its share of the bonds, so a formally empty shell has one too.", "What a shell has below the lowest energy that is counted, as in the 2s bands of N, O and F, is left out, so its count can be short.", "In our tests against measurement (in arXiv:1505.05245 and arXiv:2007.11150), r²SCAN put the d states of Zn and Cd 1.6 to 3.2 eV too high.", "Energies are from the valence-band top, and states are counted down to −12 eV, or −17 for Cd 4d. A shell may have gaps between its marks, so its centre is a mean and needn't be a level. Weight in a distant band can pull a mark far out, and the centre too.", "The U lowers the filled states of the shell that it acts on and raises the empty ones, so these figures depend on its size.", "The shares of the highest filled and the lowest empty state are means over any states that are degenerate with them. Those within 0.3 eV can differ, since a flatter band nearby can outweigh that state.", "The rest of the states lies in shells that aren't named, such as most elements' outer s, or in no orbital, as between the atoms. Most metals' empty p shells aren't projected on, so their neighbours' counts and shares take in part of that weight.", "These states are calculated without spin–orbit coupling, which would split W 5d.", "The remaining notes are on the crystal's structure and ground state.", "The gap in r²SCAN+U may be too narrow, but a U on Mo or W can also open a gap in a crystal that is really a metal.", "The magnetic orders were compared without spin–orbit coupling, which is strong on W, and can change which is lowest.", "r²SCAN+U can choose the wrong magnetic order, or give one to a crystal that really has none.", "A U can give moments to a compound with one d electron that really has none, as it does the metal SrVO₃, and VO₂, whose ions really pair."], "caution": "The crystal's structure or ground state is in some doubt; see the notes after the results.", "structure": {"cell": {"a": 5.069, "c": 10.22}, "sites": [["Li", "2a", 0, 0, 0], ["Cd", "2c", 0, 0.5, 0.25], ["W", "2b", 0, 0, 0.5], ["F", "8g", 0.1416, 0.1922, 0.652], ["F", "8g", 0.189, 0.7144, 0.0698]], "relaxed_in": "r²SCAN+U (U = 3 eV on W)", "starting_structure": "a calculated one, made by putting other elements into a structure from the Materials Project or the Crystallography Open Database and relaxing it with the learned potential PET-OMat"}, "values": {"filled_shells": {"Cd 4d": {"electrons_per_atom": 10.0, "centre_eV": -6.79, "lower_mark_eV": -7.4, "upper_mark_eV": -4.4}, "W 5d": {"electrons_per_atom": 2.9, "centre_eV": -5.13, "lower_mark_eV": -7.2, "upper_mark_eV": -0.1}, "F 2p": {"electrons_per_atom": 5.6, "centre_eV": -4.23, "lower_mark_eV": -6.6, "upper_mark_eV": -2.6}}, "shares_within_0.3_eV_of_the_valence_band_top_percent": {"W 5d": 60, "F 2p": 37, "the rest": 3}, "shares_within_0.3_eV_of_the_conduction_band_bottom_percent": {"W 5d": 66, "F 2p": 23, "the rest": 11}, "shares_of_the_highest_filled_state_percent": {"W 5d": 59, "F 2p": 39, "the rest": 2}, "shares_of_the_lowest_empty_state_percent": {"W 5d": 68, "F 2p": 23, "the rest": 10}, "other_spins_edge_below_the_valence_band_top_eV": 2.36, "other_spins_edge_above_the_conduction_band_bottom_eV": 0.2, "top_and_bottom_have_opposite_spins": false}, "ground_state": {"method": "r²SCAN+U", "program": "our DFT code", "energy_above_hull_meV_per_atom": 19, "magnetic_order": "ferromagnetic", "kind_of_order_is_decided_in_this_method": false}, "notes_on_the_results": {"notes": ["The remaining notes are on the crystal's structure and ground state.", "The magnetic order is undecided, since the lowest states are too close to rank with confidence.", "The gap depends on the order: in r²SCAN+U and on the same k-points, another state, with opposed spins and no net moment, has a gap that is 0.12 eV wider.", "The electrons with a U may settle in several states, and this is the lowest that a search found in this cell."]}, "run_times": {"this_property": ["Our DFT code, r²SCAN+U single point with density of states (11 atoms, 6×6×6 k-mesh, 12×12×12 k-mesh for the density of states, spin-polarised): 38 s on 16 vCPUs (Intel Xeon)."]}}